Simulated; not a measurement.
{"formula": "Ni2Al3", "space_group": "P-3m1", "property": "Raman spectrum", "method": {"name": "harmonic modes at Γ, from force constants by perturbation theory in r²SCAN", "program": "The DFT code, with our own scripts for the modes and their symmetries", "known_error": "In our tests on 8 metals, half of 23 measured Raman lines were met within 2.1%, but three were 13 to 15% off."}, "notes": ["The lines' areas aren't calculated.", "The k-points can move a metal's low modes far: in our tests a denser mesh raised one by half in one metal, and made a large imaginary one real in another."], "caution": "Some of these results are doubtful; see the notes after them.", "values": {"lines_allowed_by_symmetry": 4, "strongest_line_cm-1": null, "strongest_line_percent_of_area": null, "strongest_line_efficiency_1e-9_per_cm_per_sr": null, "total_efficiency_1e-9_per_cm_per_sr": null, "lines": [{"frequency_cm-1": 208, "symmetry": "Eg", "kinetic_energy_and_motion": "Ni 92%"}, {"frequency_cm-1": 239, "symmetry": "A1g", "kinetic_energy_and_motion": "Ni 93%"}, {"frequency_cm-1": 303, "symmetry": "Eg", "kinetic_energy_and_motion": "Al 92%"}, {"frequency_cm-1": 388, "symmetry": "A1g", "kinetic_energy_and_motion": "Al 93%"}], "optical_modes_by_where_symmetry_allows_them": {"Raman": "2A1g + 2Eg", "infrared": "2A2u + 2Eu"}}, "structure": {"cell": {"a": 4.007, "c": 4.861}, "sites": [["Ni", "2d", "1/3", "2/3", 0.1463], ["Al", "1a", 0, 0, 0], ["Al", "2d", "1/3", "2/3", 0.6483]], "relaxed_in": "r²SCAN", "starting_structure": "a calculated one from the Materials Project"}, "ground_state": {"method": "r²SCAN", "program": "dft", "energy_above_hull_meV_per_atom": 0, "magnetic_order": "none"}, "notes_on_the_results": {"notes": ["In r²SCAN the crystal has no gap, so any laser would be in resonance.", "A separate calculation of its harmonic spectrum, by frozen waves, found no imaginary mode at its own wavevectors."]}, "run_times": {"this_property": ["r²SCAN DFPT Γ-point phonons with their ground state (5 atoms, 1,470 k-points): 2.2 min on 16 vCPUs (Intel Xeon)."]}}